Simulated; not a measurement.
{"material": "AlN with La on 16.7% of the cation sites, with the dopants in quasi-random arrangement 2, stress-free", "series": ["AlN with 8 La on cation sites, in a cell of 48 formula units, stress-free: the dopants' arrangement changes", "AlN with 8 X on cation sites, in a cell of 48 formula units, with the dopants in quasi-random arrangement 2, stress-free: the element X changes", "AlN with n La on cation sites, in a cell of 48 formula units, with the dopants in quasi-random arrangement 2, stress-free: the number n changes"], "method": "Plane-wave PAW DFT in our DFT code, with static nuclei, in a neutral periodic cell of 48 formula units, Al40La8N48. Structures were searched with the learned potential PET-MAD, which also proposed the steps, and relaxed on r²SCAN+rVV10's forces at the k-point (¼, ¼, ¼). Values in r²SCAN, PBEsol and LDA are each relaxed again in that functional, on its own lattice, and HSE06's are single points on the r²SCAN+rVV10 structures. Energies, gaps and charges are taken on four k-points that include Γ, after a search for lower electronic states, which also tries spin in the main method, and in the others if the gap is narrow. A gap is between the last filled and the first empty level there, a defect's included. The smooth cutoff is centred at 570 eV, or 510 eV in HSE06. The cell's size and c/a are free, and it keeps its hexagonal shape. The cations are in one fixed quasi-random arrangement. Coordinations are Hoppe's effective ones, with their weighted bond lengths. The dopants' and vacancies' sites aren't searched again in the reversed state, so it can differ in energy. Uniform reversal is a climbing elastic band on which the columns of atoms along c are held in step. The atoms are otherwise free. A barrier is its top over the starting state. That top wasn't tested for a second unstable direction, so a lower way may lie beside it. The polarisation is half the charge that a reversal moves along c, by Berry phases. Those phases, and the images' and the reversed state's energies, are at (¼, ¼, ¼). The steepest slope is the field along c at which the band's own path would run downhill throughout. Nothing is relaxed in a field, so it only estimates the intrinsic coercive field. Real films switch by nuclei and moving walls, at lower fields. The free path holds no atoms, and its barrier depends on the cell's size. It was searched with PET-MAD, on which its way between the saddles rests. The other methods have only the saddle that is highest in the main one.", "known_errors": ["The checks against measurements give mean differences, for r²SCAN+rVV10 unless another method is named. Our marks were set beforehand. A value's is in brackets, and changes between compositions or stresses have to be within 50% of their size, with 80% going the right way.", "The polarisation, against the remanent one of AlScN, AlBN, AlYN, AlGdN, GaScN and ZnMgO films: 7% off on 15 values (mark 10%); the changes are 37% off; 6 of 6 go the right way. This met our marks.", "The steepest slope of a uniform reversal's energy against its polarisation, in stress-free cells, against alloy films' coercive fields: 4.0 times as large on 9 values (mark 50%). This missed our marks. In clamped AlScN it's 6 times. Films switch by nuclei and moving walls.", "That slope's relative changes, against those of coercive fields: the changes are 39% off; 12 of 14 go the right way. This met our marks.", "Barriers have no measured values. Other dopants weren't checked, nor the effects of vacancies.", "VASP's r²SCAN+rVV10 differs by 1% on 6 barriers (of 228 meV per formula unit on average).", "In undoped crystals, on 24 barriers (of 409 meV per formula unit on average), the differences from the RPA are 3% for r²SCAN+rVV10, 4% for r²SCAN, 8% for PBEsol, 4% for LDA and 2% for HSE06.", "The free path is searched twice, the second time harder, and the lower sound one is kept. ", "Our DFT code warns that the Berry phases' mesh is coarse, but 2×2×4 k-points changed 7 polarisations by 0.2% at most.", "Another quasi-random arrangement of the dopants changed 12 uniform barriers by 4% on average, and 19 meV per formula unit at most."], "starting_state": {"r²SCAN+rVV10": {"a_A": 3.249, "c_A": 5.192, "c_over_a": 1.598, "mean_u": 0.3825, "least_and_most_buckling_of_a_column_A": [0.12, 0.78], "volume_per_cation_site_A3": 23.73, "by_element": {"Al": {"coordination": 3.9, "bond_A": 1.915, "bader_charge_e": 2.48}, "La": {"coordination": 4.1, "bond_A": 2.335, "bader_charge_e": 1.81}, "N": {"coordination": 3.5, "bond_A": 1.923, "bader_charge_e": -2.37}}}, "gap_eV": {"r²SCAN+rVV10": 2.77, "HSE06": 3.57}}, "uniform_reversal": {"by the layered hexagonal structure": {"motion": "Each buckled layer flattens, and buckles the other way.", "barrier_meV_per_formula_unit": {"r²SCAN+rVV10": 301.4, "r²SCAN": 306.7, "PBEsol": 250.5, "LDA": 255.0, "HSE06": 294.3}, "polarisation_uC_per_cm2": {"r²SCAN+rVV10": 121.3, "r²SCAN": 120.9, "PBEsol": 120.1, "LDA": 122.2}, "steepest_slope_as_a_field_there_and_back_MV_per_cm": {"r²SCAN+rVV10": [44.2, 46.1], "r²SCAN": [44.6, 47.3], "PBEsol": [37.7, 39.7], "LDA": [39.5, 41.2]}, "reversed_state's_energy_meV_per_formula_unit": {"r²SCAN+rVV10": -14.8, "r²SCAN": -14.2, "PBEsol": -13.6, "LDA": -14.5}, "r²SCAN+rVV10": {"anions'_mean_travel_against_the_cations_A": 1.22, "effective_charge_of_an_anion_over_that_travel_e": -2.94, "images": {"charge_switched_uC_per_cm2": [0.0, 3.4, 8.9, 18.5, 38.7, 70.7, 117.5, 163.9, 199.1, 219.6, 231.6, 238.1, 242.7], "energy_meV_per_formula_unit": [0.0, 10.1, 47.9, 106.5, 191.2, 266.1, 301.4, 269.8, 195.9, 117.5, 49.4, 1.3, -14.8], "largest_force_left_eV_per_A": 0.08}}, "top": {"r²SCAN+rVV10": {"a_A": 3.476, "c_A": 4.431, "c_over_a": 1.275, "mean_u": 0.4968, "least_and_most_buckling_of_a_column_A": [-0.01, 0.03], "volume_per_cation_site_A3": 23.18, "by_element": {"Al": {"coordination": 4.0, "bond_A": 1.942, "bader_charge_e": 2.49}, "La": {"coordination": 4.8, "bond_A": 2.365, "bader_charge_e": 1.81}, "N": {"coordination": 3.6, "bond_A": 1.951, "bader_charge_e": -2.38}}}, "gap_eV": {"r²SCAN+rVV10": 2.2, "HSE06": 2.85}}}}, "lowest_free_path_found": {"search": "PET-MAD relaxed 10 paths, towards 1 reversed state. The one that was kept, by its r²SCAN+rVV10 top, began as the route by the layered hexagonal structure, taken by single columns. It has 21 high summits in PET-MAD, of which r²SCAN+rVV10 refined 1.", "barrier_meV_per_formula_unit": {"r²SCAN+rVV10": 43.3, "r²SCAN": 37.0, "PBEsol": 47.6, "LDA": 50.1, "HSE06": 37.9}, "r²SCAN+rVV10": {"barrier_eV_per_cell": 2.08, "barrier_over_the_lowest_uniform_one": 0.14, "columns_at_the_top": {"under a fifth of the way": 9, "on their way": 3, "over four fifths of the way": 12}}, "top": {"r²SCAN+rVV10": {"a_A": 3.239, "c_A": 5.366, "c_over_a": 1.656, "mean_u": 0.5112, "least_and_most_buckling_of_a_column_A": [-0.85, 0.86], "volume_per_cation_site_A3": 24.38, "by_element": {"Al": {"coordination": 3.9, "bond_A": 1.906, "bader_charge_e": 2.48}, "La": {"coordination": 4.0, "bond_A": 2.356, "bader_charge_e": 1.83}, "N": {"coordination": 3.4, "bond_A": 1.915, "bader_charge_e": -2.38}}}, "gap_eV": {"r²SCAN+rVV10": 2.43, "HSE06": 3.15}}}, "changes": {"from": "AlN with La on 16.7% of the cation sites, stress-free", "the barrier to uniform reversal by the layered hexagonal structure, in meV per formula unit": {"r²SCAN+rVV10": -30.7, "r²SCAN": -30.6, "PBEsol": -27.1, "LDA": -29.0, "HSE06": -30.4, "methods_agree_on_the_sign": "yes"}, "the barrier on the lowest free path found, in meV per formula unit": {"r²SCAN+rVV10": -0.8, "r²SCAN": -3.4, "PBEsol": 3.1, "LDA": 3.8, "HSE06": -2.2, "methods_agree_on_the_sign": "no"}, "the polarisation that reverses by the layered hexagonal structure, in μC/cm²": {"r²SCAN+rVV10": -1.0, "r²SCAN": -1.0, "PBEsol": -1.0, "LDA": -0.9, "methods_agree_on_the_sign": "yes"}}, "r²SCAN+rVV10_structure_at_the_top_by_the_layered_hexagonal_structure": {"cell_A": [[10.428, 0.0, 0.0], [0.0, 12.041, 0.0], [0.0, 0.0, 8.861]], "fractional_positions": {"Al": "0.9949 0.0035 0.9418; 0.1472 0.2584 0.9762; 0.0159 0.1676 0.2282; 0.1414 0.4264 0.2426; 0.9968 0.0030 0.5000; 0.1554 0.2615 0.4682; 0.0074 0.1726 0.7164; 0.1487 0.4164 0.7020; 0.9807 0.4947 0.9687; 0.1406 0.7460 0.9648; 0.9931 0.6545 0.2282; 0.1625 0.9007 0.2256; 0.9867 0.4987 0.4752; 0.1461 0.7453 0.4814; 0.9965 0.6526 0.7160; 0.1186 0.8889 0.7194; 0.3241 0.2205 0.2253; 0.4766 0.2820 0.4677; 0.3324 0.1941 0.7176; 0.4996 0.4393 0.7054; 0.3073 0.6822 0.2486; 0.5083 0.8969 0.2436; 0.3081 0.5147 0.4774; 0.5093 0.7408 0.4765; 0.3213 0.6737 0.6974; 0.5168 0.9157 0.7038; 0.6825 0.9908 0.9710; 0.8530 0.2440 0.9902; 0.6751 0.1532 0.2392; 0.8393 0.4118 0.2310; 0.6779 0.9852 0.4724; 0.8486 0.2454 0.4548; 0.8404 0.4095 0.7098; 0.6921 0.4993 0.9504; 0.8455 0.7389 0.9548; 0.6870 0.6591 0.2406; 0.6814 0.4999 0.4848; 0.8416 0.7436 0.4867; 0.6815 0.6588 0.7038; 0.8334 0.9051 0.7193", "La": "0.3239 0.0045 0.9732; 0.5257 0.2540 0.9704; 0.4980 0.4541 0.2168; 0.3255 0.0097 0.4682; 0.3069 0.5032 0.9713; 0.5093 0.7393 0.9719; 0.6670 0.1646 0.7100; 0.8545 0.9161 0.2201", "N": "0.0488 0.0162 0.2191; 0.1512 0.2718 0.2278; 0.0096 0.1633 0.4734; 0.1464 0.4200 0.4808; 0.9879 0.0080 0.7192; 0.1667 0.2532 0.7130; 0.0076 0.1615 0.9669; 0.1230 0.4072 0.9624; 0.9884 0.4989 0.2264; 0.1388 0.7493 0.2304; 0.9941 0.6564 0.4748; 0.1350 0.9019 0.5050; 0.9895 0.4971 0.7135; 0.1514 0.7346 0.7118; 0.9968 0.6535 0.9657; 0.1284 0.8993 0.9358; 0.3348 0.9288 0.2228; 0.5129 0.2503 0.2475; 0.3209 0.2077 0.4380; 0.4980 0.4452 0.4833; 0.3952 0.0466 0.7176; 0.4747 0.2827 0.6863; 0.3130 0.2064 0.9994; 0.5262 0.4461 0.9332; 0.2829 0.5234 0.2517; 0.5131 0.7280 0.2514; 0.3181 0.6816 0.4700; 0.5229 0.9001 0.4796; 0.3140 0.5107 0.6929; 0.4991 0.7367 0.6959; 0.2989 0.6892 0.9744; 0.5263 0.9262 0.9647; 0.6485 0.9939 0.2329; 0.8525 0.2486 0.2269; 0.7001 0.1490 0.4510; 0.8347 0.4079 0.4666; 0.6782 0.9755 0.7098; 0.8608 0.2577 0.7158; 0.7129 0.1435 0.9999; 0.8313 0.4037 0.9714; 0.6989 0.5069 0.2269; 0.8396 0.7293 0.2228; 0.6822 0.6625 0.4836; 0.8438 0.9079 0.4901; 0.6840 0.4964 0.7014; 0.8440 0.7428 0.7148; 0.7049 0.6496 0.9566; 0.8400 0.9058 0.9458"}}, "run_times": ["one route's r²SCAN+rVV10 relaxations and elastic bands in our DFT code, with starts and steps from PET-MAD (96 atoms): 2,084 s on 8 vCPUs (Intel Xeon).", "a search for paths with PET-MAD, and its r²SCAN+rVV10 saddles in our DFT code, 2 runs (96 atoms): 1,619 to 6,191 s each on 16 vCPUs (Intel Xeon).", "r²SCAN+rVV10 single points in our DFT code, with a search for lower electronic states and Bader charges (96 atoms): 578 s on 8 vCPUs (Intel Xeon).", "the phases, bands and saddle relaxed again in r²SCAN, in our DFT code, with steps from PET-MAD (96 atoms): 613 s on 8 vCPUs (Intel Xeon).", "r²SCAN single points in our DFT code, with a search for lower electronic states (96 atoms): 117 s on 8 vCPUs (Intel Xeon).", "the phases, bands and saddle relaxed again in PBEsol, in our DFT code, with steps from PET-MAD (96 atoms): 605 s on 8 vCPUs (Intel Xeon).", "PBEsol single points in our DFT code, with a search for lower electronic states (96 atoms): 89 s on 8 vCPUs (Intel Xeon).", "the phases, bands and saddle relaxed again in LDA, in our DFT code, with steps from PET-MAD (96 atoms): 499 s on 8 vCPUs (Intel Xeon).", "LDA single points in our DFT code, with a search for lower electronic states (96 atoms): 65 s on 8 vCPUs (AMD EPYC).", "HSE06 single points in our DFT code, with a search for lower electronic states (96 atoms): 1,207 s on 16 vCPUs (Intel Xeon).", "r²SCAN+rVV10 single points in our DFT code, with a search for lower electronic states and Berry phases (96 atoms): 289 s on 8 vCPUs (Intel Xeon).", "r²SCAN single points in our DFT code, with a search for lower electronic states and Berry phases (96 atoms): 227 s on 8 vCPUs (Intel Xeon).", "PBEsol single points in our DFT code, with a search for lower electronic states and Berry phases (96 atoms): 153 s on 8 vCPUs (Intel Xeon).", "LDA single points in our DFT code, with a search for lower electronic states and Berry phases (96 atoms): 98 s on 8 vCPUs (AMD EPYC)."]}